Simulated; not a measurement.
{"formula": "CuNiO2", "space_group": "P6_3/mmc", "property": "relaxed structure and formation energy", "method": {"name": "r²SCAN+U (U = 2.4 eV on Ni)", "program": "dft", "known_error": "On oxides and halides with a U in our tests, it missed measured formation enthalpies by 0.03 eV per atom and volumes by 1% on average. Its competing phases and elements may have used any of our builds. Put on one zero, their energies agreed within 0.13 meV per atom in nine of ten, but about one magnetic run in fifty ended in another state."}, "notes": ["A learned potential took the relaxation's first steps, and DFT finished it. No distortion of lower symmetry was looked for, except any that an order of spins or orbitals brings, so the crystal may be unstable against one.", "The hull is built from a list of measured and predicted phases of these elements, in the same method. Most of those were relaxed by a learned potential and then loosely by DFT, which in a few left the potential's cell as it was.", "The energies of the metals with a U, and of O₂, F₂ and Cl₂, each have a shift that is fitted to measured formation enthalpies.", "The states at the Fermi level are averaged over about 0.1 eV.", "The formation energy is relative to fcc Cu, Ni's fitted energy and O₂'s fitted energy.", "r²SCAN binds monovalent Cu in oxides too weakly against divalent Cu and the metal, by about 0.1 eV for each Cu atom in our test against measurement. So it makes Cu₂O unstable against CuO and Cu, though the real one is stable.", "r²SCAN+U can choose the wrong magnetic order, or give one to a crystal that really has none."], "caution": "Some of these results are doubtful; see the notes after them.", "values": {"formation_energy_eV_per_atom": -0.916, "energy_above_hull_meV_per_atom": 123, "band_gap_eV": 0.0, "states_at_fermi_level_per_eV_per_atom": 0.44, "unenhanced_sommerfeld_coefficient_mJ_per_K2_per_mol_of_atoms": 1.05, "density_g_per_cm3": 6.06, "volume_Å3_per_atom": 10.56, "magnetic_order": "ferromagnetic", "kind_of_order_is_decided_in_this_method": true, "net_moment_μB_per_formula_unit": 1.0, "dimensions_of_bonding": 3, "is_polar": false, "nearest_neighbours_Å": {"Cu–O": 1.79, "Ni–O": 1.99}, "neighbours": {"Cu": "2 O at 1.79 Å (180° apart)", "Ni": "6 O at 1.99 Å [NiO₆ octahedron, angles 84 to 96°]", "O": "1 Cu at 1.79 Å and 3 Ni at 1.99 Å"}, "shortest_distances_of_other_pairs_Å": {"Cu–Cu": 2.95, "Ni–Ni": 2.95, "Cu–Ni": 3.28}, "lowest_mixture_of_other_formulas": [{"formula": "CuO", "space_group": "C2/c", "share_of_atoms": 0.5, "formation_energy_eV_per_atom": -0.845, "structure_is_from": "the Materials Project"}, {"formula": "NiO", "space_group": "Fm-3m", "share_of_atoms": 0.5, "formation_energy_eV_per_atom": -1.234, "structure_is_from": "the Materials Project"}], "energy_above_that_mixture_meV_per_atom": 123}, "measured": ["Measured on CuNiO2 (phase not stated): band gap 2.4 eV (sol-gel film, grain size 115 nm).", "Measured on CuNiO2 (phase not stated): band gap 2.4 eV (sol-gel film on p-Si)."], "structure": {"cell": {"a": 2.948, "c": 11.231}, "sites": [["Cu", "2c", "1/3", "2/3", 0.25], ["Ni", "2a", 0, 0, 0], ["O", "4f", "1/3", "2/3", 0.091]], "relaxed_in": "r²SCAN+U (U = 2.4 eV on Ni)", "before_relaxation": {"source": "a calculated one from the Alexandria database", "space_group": "P6_3/mmc", "cell": {"a": 2.997, "c": 11.33}, "sites": [["Cu", "2c", "1/3", "2/3", 0.25], ["Ni", "2a", 0, 0, 0], ["O", "4f", "1/3", "2/3", 0.0917]]}}, "notes_on_the_results": {"notes": ["Through its 6 O, Ni shares edges with 6 Ni. That count leaves out Cu.", "Another structure of this formula, one from the Materials Project in space group C2/m, lies 92 meV per atom below the crystal. That structure has a formation energy of −1.008 eV per atom and 9.6 Å³ per atom, and is listed with 4 atoms in its primitive cell. On its own mesh of k-points, that structure's gap is 1.1 eV in r²SCAN+U (a full calculation may find another magnetic order, and a gap that differs by about 1 eV).", "The relaxed crystal is itself among the listed phases, one built by analogy with a form of CuFeO₂.", "Occupations of the d shells' natural orbitals, out of 1 for each spin, with U = 2.4 eV on Ni: Ni, majority 1.00, 0.99 × 2, 0.90 × 2 and minority 1.00 × 3, 0.21 × 2.", "The electrons with a U may settle in several states, and this is the lowest that a search found in this cell.", "The crystal comes out as a metal with its U, which suits insulators: a U favours moments, and an order of charges or orbitals that would open a gap can be missed."]}, "run_times": {"relaxation_and_ground_state": ["The learned potential PET-OMat, first guess at the structure, which DFT may not use (8 atoms): 10 s on 4 vCPUs (AMD EPYC).", "r²SCAN+U single point, 10 runs (8 atoms): from 5 s (363 k-points, light settings) to 19 s (1,445 k-points, spin-polarised) on 4 vCPUs (AMD EPYC), summing to 92 s.", "r²SCAN+U single point, 3 runs (16 atoms, 216 k-points, spin-polarised, light settings): 8 to 15 s each on 16 vCPUs (AMD EPYC), summing to 33 s.", "r²SCAN+U search for the lowest filling of the orbitals, 2 runs (8 atoms, 50 k-points, spin-polarised, light settings): 6 to 7 s each on 4 vCPUs (AMD EPYC).", "r²SCAN+U relaxation, 4 runs (8 atoms, spin-polarised): from 12 s (676 k-points, 5 steps) to 30 s (1,445 k-points, 6 steps) on 16 vCPUs (AMD EPYC), summing to 76 s.", "r²SCAN+U single point with band energies (8 atoms, 1,445 k-points, bands at 216 k-points, spin-polarised): 15 s on 16 vCPUs (AMD EPYC).", "r²SCAN+U single point with band energies (8 atoms, 1,445 k-points, bands at 42 k-points, spin-polarised): 24 s on 4 vCPUs (AMD EPYC).", "Together these used 42 vCPU-minutes."]}}